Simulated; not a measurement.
{"formula": "MnCr2VTe6", "space_group": "R3", "property": "magnetic ground state among collinear orders", "method": {"name": "r²SCAN+rVV10", "program": "dft", "known_error": "On metals of V to Ni other than oxides and halides in our tests, it told rightly whether a magnet has a net moment or is an antiferromagnet in 82 of 96, made strong magnets' net moments 14% too large on average, and gave moments to 13 of 22 that have no magnetic order. Its competing phases and elements may have used any of our builds. Put on one zero, their energies agreed within 0.13 meV per atom in nine of ten, but about one magnetic run in fifty ended in another state."}, "notes": ["The moments are spins alone, and a site's is that within a sphere whose radius is about 0.4 of its atom's shortest bond.", "A label such as Cr1 counts that element's sites, in the structure's order.", "The values with spin–orbit coupling rest on a further run, with no atom moved and the spins started along c. All the others leave it out.", "The polarisation is averaged over about 0.1 eV.", "Moments that are too large can reverse the polarisation's sign, as they do in iron.", "In our tests, without rVV10, r²SCAN made most magnetic metals' net moments too large, a few by over half. A weak moment can be several times too large, and even a large one may not be real."], "caution": "Some of these results are doubtful; see the notes after them.", "values": {"magnetic_order": "ferromagnetic", "kind_of_order_is_decided_in_this_method": true, "net_moment_μB_per_formula_unit": 12.07, "magnetisation_T": 0.55, "site_moments_μB": {"Mn": 3.97, "Cr1": 3.25, "Cr2": 3.27, "V": 2.23, "Te1": -0.2, "Te2": -0.18}, "spin_polarisation_at_fermi_level_percent": 95, "with_spin_orbit": {"sizes_of_spin_moments_μB": {"Mn": 3.98, "Cr": 3.27, "V": 2.23, "Te": 0.19}, "net_spin_moment_μB_per_formula_unit": 12.14}, "without_it_on_the_same_k_points": {"sizes_of_spin_moments_μB": {"Mn": 3.97, "Cr": 3.26, "V": 2.22, "Te": 0.19}, "net_spin_moment_μB_per_formula_unit": 12.02}, "list_of_orders": [{"order": "parallel spins", "energy_meV_per_magnetic_atom": 0}, {"order": "spins opposed in none of the Cr1–Mn pairs at 3.43 Å, all of the Cr2–V pairs at 3.47 Å, none of the Cr2–Mn pairs at 4.02 Å, none of the Mn–V pairs at 5.01 Å, half of the Cr1–Cr2 pairs at 5.03 Å and all of the Mn–V pairs at 5.06 Å", "energy_meV_per_magnetic_atom": 52}, {"order": "spins opposed in all of the Cr1–Mn pairs at 3.43 Å, none of the Cr2–V pairs at 3.47 Å, none of the Cr2–Mn pairs at 4.02 Å, none of the Mn–V pairs at 5.01 Å, all of the Cr1–Cr2 pairs at 5.03 Å and none of the Mn–V pairs at 5.06 Å", "energy_meV_per_magnetic_atom": 67}, {"order": "Mn and Cr opposed to V (spins opposed in none of the Cr1–Mn pairs at 3.43 Å, all of the Cr2–V pairs at 3.47 Å, none of the Cr2–Mn pairs at 4.02 Å, all of the Mn–V pairs at 5.01 Å, none of the Cr1–Cr2 pairs at 5.03 Å and all of the Mn–V pairs at 5.06 Å)", "energy_meV_per_magnetic_atom": 98}, {"order": "Cr and V opposed to Mn (spins opposed in all of the Cr1–Mn pairs at 3.43 Å, none of the Cr2–V pairs at 3.47 Å, all of the Cr2–Mn pairs at 4.02 Å, all of the Mn–V pairs at 5.01 Å, none of the Cr1–Cr2 pairs at 5.03 Å and all of the Mn–V pairs at 5.06 Å)", "energy_meV_per_magnetic_atom": 105}, {"order": "Cr opposed to Mn and V (spins opposed in all of the Cr1–Mn pairs at 3.43 Å, all of the Cr2–V pairs at 3.47 Å, all of the Cr2–Mn pairs at 4.02 Å, none of the Mn–V pairs at 5.01 Å, none of the Cr1–Cr2 pairs at 5.03 Å and none of the Mn–V pairs at 5.06 Å)", "energy_meV_per_magnetic_atom": 106}]}, "structure": {"cell": {"a": 6.936, "c": 18.288}, "sites": [["Mn", "3a", 0, 0, 0], ["Cr", "3a", 0, 0, 0.1876], ["Cr", "3a", 0, 0, 0.6876], ["V", "3a", 0, 0, 0.4977], ["Te", "9b", -0.0017, 0.3154, 0.095], ["Te", "9b", 0.0195, 0.669, 0.2607]], "relaxed_in": "r²SCAN+rVV10", "starting_structure": "a calculated one from the Alexandria database"}, "ground_state": {"method": "r²SCAN+rVV10", "program": "dft", "energy_above_hull_meV_per_atom": 64}, "notes_on_the_results": {"notes": ["By their coarse meshes of k-points, the list's energies can be several meV off.", "This is the lowest state found from 32 collinear starts. The list's distances and energies, per Mn or Cr or V atom, are from rougher runs with fewer k-points, on the structure relaxed from parallel spins. With the two compared states relaxed and with the full k-points, the best other state lies 45 meV per Mn or Cr or V atom higher. The list leaves out further states, from +69 up."]}}